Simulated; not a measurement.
{"formula": "Na3Ni2HfO6", "space_group": "C2/m", "property": "relaxed structure and formation energy", "method": {"name": "r²SCAN+U (U = 2.4 eV on Ni)", "program": "dft", "known_error": "On oxides and halides with a U in our tests, it missed measured formation enthalpies by 0.03 eV per atom and volumes by 1% on average. Its competing phases and elements may have used any of our builds. Put on one zero, their energies agreed within 0.13 meV per atom in nine of ten, but about one magnetic run in fifty ended in another state."}, "notes": ["A learned potential took the relaxation's first steps, and DFT finished it. No distortion of lower symmetry was looked for, except any that an order of spins or orbitals brings, so the crystal may be unstable against one.", "The values with spin–orbit coupling rest on a further run, with no atom moved and the spins started along c. All the others leave it out.", "The hull is built from a list of measured and predicted phases of these elements, in the same method. Most of those were relaxed by a learned potential and then loosely by DFT, which in a few left the potential's cell as it was.", "The energies of the metals with a U, and of O₂, F₂ and Cl₂, each have a shift that is fitted to measured formation enthalpies.", "A label such as Na1 counts that element's sites, in the structure's order.", "The formation energy is relative to bcc Na, Ni's fitted energy, hcp Hf and O₂'s fitted energy.", "Our list of phases has no other structure of this formula, so none was compared.", "r²SCAN+U can choose the wrong magnetic order, or give one to a crystal that really has none."], "caution": "Some of these results are doubtful; see the notes after them.", "structure": {"cell": {"a": 5.342, "b": 9.036, "c": 5.694, "beta": 108.78}, "sites": [["Na", "2a", 0, 0, 0], ["Na", "4g", 0, 0.3267, 0], ["Ni", "4h", 0, 0.1682, 0.5], ["Hf", "2d", 0, 0.5, 0.5], ["O", "4i", 0.2263, 0, 0.6994], ["O", "8j", 0.2286, 0.3304, 0.7087]], "relaxed_in": "r²SCAN+U (U = 2.4 eV on Ni)", "before_relaxation": {"source": "a calculated one from the Alexandria database", "space_group": "C2/m", "cell": {"a": 5.382, "b": 9.168, "c": 5.757, "beta": 108.42}, "sites": [["Na", "2a", 0, 0, 0], ["Na", "4g", 0, 0.3263, 0], ["Ni", "4h", 0, 0.1673, 0.5], ["Hf", "2d", 0, 0.5, 0.5], ["O", "4i", 0.2319, 0, 0.7021], ["O", "8j", 0.2294, 0.3327, 0.7072]]}}, "values": {"formation_energy_eV_per_atom": -2.073, "energy_above_hull_meV_per_atom": 47, "band_gap_eV": 0.0, "states_at_fermi_level_per_eV_per_atom": 0.17, "unenhanced_sommerfeld_coefficient_mJ_per_K2_per_mol_of_atoms": 0.41, "density_g_per_cm3": 5.88, "volume_Å3_per_atom": 10.84, "magnetic_order": "antiferromagnetic", "kind_of_order_is_decided_in_this_method": false, "net_moment_μB_per_formula_unit": 0.0, "formation_energy_with_spin_orbit_eV_per_atom": -2.072, "band_gap_with_spin_orbit_eV": 0.0, "states_at_fermi_level_with_spin_orbit_per_eV_per_atom": 0.17, "dimensions_of_bonding": 3, "is_polar": false, "nearest_neighbours_Å": {"Ni–O": 2.03, "Hf–O": 2.08, "Na–O": 2.31}, "neighbours": {"Na1": "6 O (4 at 2.38 and 2 at 2.39 Å) [NaO₆ octahedron, angles 80 to 100°]", "Na2": "6 O (2 at 2.31, 2 at 2.36 and 2 at 2.43 Å) [NaO₆ octahedron, angles 78 to 104°]", "Ni": "6 O (2 at 2.03, 2 at 2.04 and 2 at 2.15 Å) [NiO₆ octahedron, angles 84 to 95°]", "Hf": "6 O (4 at 2.08 and 2 at 2.12 Å) [HfO₆ octahedron, angles 85 to 95°]", "O1": "2 Ni at 2.04 Å, 1 Hf at 2.12 Å and 3 Na (1 at 2.39 and 2 at 2.43 Å)", "O2": "2 Ni at 2.03 and 2.15 Å, 1 Hf at 2.08 Å and 3 Na (1 at 2.31, 1 at 2.36 and 1 at 2.38 Å)"}, "shortest_distances_of_other_pairs_Å": {"Na–Na": 2.95, "Ni–Hf": 3.0, "Ni–Ni": 3.04, "Na–Ni": 3.19, "Na–Hf": 3.22}, "lowest_mixture_of_other_formulas": [{"formula": "Na2HfO3", "space_group": "C2/c", "share_of_atoms": 0.5, "formation_energy_eV_per_atom": -2.922, "structure_is_by_analogy": true}, {"formula": "NaNiO2", "space_group": "C2/m", "share_of_atoms": 0.333, "formation_energy_eV_per_atom": -1.359, "structure_is_from": "the Materials Project"}, {"formula": "NiO", "space_group": "Fm-3m", "share_of_atoms": 0.167, "formation_energy_eV_per_atom": -1.234, "structure_is_from": "the Materials Project"}], "energy_above_that_mixture_meV_per_atom": 47}, "notes_on_the_results": {"notes": ["The states at the Fermi level are averaged over about 0.1 eV. Its bands overlap so little that this average may be what gives it most of them, so they and the Sommerfeld coefficient are only rough.", "Through its 6 O, each Na shares edges with 6 Na, 4 Ni and 2 Hf, and corners with 4 Ni and 2 Hf. Through its 6 O, Ni shares edges with 6 Na, 3 Ni and 3 Hf, and corners with 6 Na. Through its 6 O, Hf shares edges with 6 Na and 6 Ni, and corners with 6 Na.", "The magnetic order is undecided, since the lowest states are too close to rank with confidence.", "Occupations of the d shells' natural orbitals, out of 1 for each spin, with U = 2.4 eV on Ni: Ni, majority 1.00 × 3, 0.99, 0.87 and minority 1.00, 0.99 × 2, 0.21, 0.17.", "The electrons with a U may settle in several states, and this is the lowest that a search found in this cell.", "It has no gap, as the valence and conduction bands overlap, by at least 0.03 eV.", "With spin–orbit coupling it has no gap, as the valence and conduction bands overlap by at least 0.03 eV. Without it there is none, as they overlap by at least 0.03 eV. The two overlaps come from different k-points, so a change in them needn't all be the coupling's.", "The crystal comes out as a metal with its U, which suits insulators: a U favours moments, and an order of charges or orbitals that would open a gap can be missed."]}, "run_times": {"relaxation_and_ground_state": ["The learned potential PET-OMat, first guess at the structure, which DFT may not use (12 atoms): 10 s on 4 vCPUs (AMD EPYC).", "r²SCAN+U single point, 9 runs: from 15 s (12 atoms, 180 k-points, light settings) to 37 s (12 atoms, 180 k-points, spin-polarised, light settings) on 4 vCPUs (Intel Xeon), summing to 3.0 min.", "r²SCAN+U single point, 16 runs (spin-polarised): from 9 s (12 atoms, 192 k-points, light settings) to 51 s (24 atoms, 336 k-points) on 16 vCPUs, summing to 6.2 min.", "r²SCAN+U search for the lowest filling of the orbitals, 2 runs (spin-polarised, light settings): 20 s (24 atoms, 12 k-points) and 28 s (12 atoms, 3×3×3 k-mesh) on 4 vCPUs (Intel Xeon).", "r²SCAN+U relaxation (12 atoms, 294 k-points, spin-polarised, 6 steps): 12 s on 16 vCPUs (AMD EPYC).", "r²SCAN+U single point with band energies, 2 runs (24 atoms, 336 k-points, spin-polarised): 40 s (bands at 22 k-points) and 2.5 min (bands at 246 k-points) on 16 vCPUs (Intel Xeon).", "r²SCAN+U single point with density of states (24 atoms, 90 k-points, 720-point k-mesh for the density of states, spin-polarised): 23 s on 16 vCPUs (AMD EPYC).", "r²SCAN+U+SOC single point with density of states (24 atoms, 90 k-points, 720-point k-mesh for the density of states): 6.2 min on 16 vCPUs (Intel Xeon).", "r²SCAN+U+SOC single point with band energies (24 atoms, 90 k-points, bands at 14 k-points): 95 s on 16 vCPUs (Intel Xeon).", "Together these used 5.0 vCPU-hours."]}}